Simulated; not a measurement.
{"formula": "Na5RhO5", "space_group": "C2/m", "property": "relaxed structure and formation energy", "method": {"name": "r²SCAN", "program": "dft", "known_error": "On oxides and halides in our tests, it missed measured formation enthalpies by 0.07 eV per atom and volumes by 1% on average. Its competing phases and elements may have used any of our builds. Put on one zero, their energies agreed within 0.13 meV per atom in nine of ten, but about one magnetic run in fifty ended in another state."}, "notes": ["A learned potential took the relaxation's first steps, and DFT finished it. No distortion of lower symmetry was looked for, except any that an order of spins or orbitals brings, so the crystal may be unstable against one.", "The hull is built from a list of measured and predicted phases of these elements, in the same method. Most of those were relaxed by a learned potential and then loosely by DFT, which in a few left the potential's cell as it was.", "In our tests the cohesive energies of 22 transition metals missed by 0.4 eV per atom on average, and a compound carries its elements' errors in proportion.", "The states at the Fermi level are averaged over about 0.1 eV.", "A label such as Na1 counts that element's sites, in the structure's order.", "The formation energy is relative to bcc Na, fcc Rh and O₂ molecules.", "Our list of phases has no other structure of this formula, so none was compared.", "Without a U, r²SCAN can turn an insulating oxide or halide with moments into a metal.", "The calculation leaves out spin–orbit coupling, which is strong on Rh, and can change or remove the moments, and with them the order and any gap.", "r²SCAN can give a metal moments that are too large, or that the real one lacks, and can choose the wrong order."], "values": {"formation_energy_eV_per_atom": -1.311, "energy_above_hull_meV_per_atom": 76, "cohesive_energy_eV_per_atom": 3.59, "band_gap_eV": 0.0, "states_at_fermi_level_per_eV_per_atom": 0.31, "unenhanced_sommerfeld_coefficient_mJ_per_K2_per_mol_of_atoms": 0.73, "density_g_per_cm3": 3.56, "volume_Å3_per_atom": 12.63, "magnetic_order": "antiferromagnetic", "kind_of_order_is_decided_in_this_method": true, "net_moment_μB_per_formula_unit": 0.0, "dimensions_of_bonding": 3, "is_polar": false, "nearest_neighbours_Å": {"Rh–O": 1.9, "Na–O": 2.21}, "neighbours": {"Na1": "4 O (2 at 2.21 and 2 at 2.27 Å) [NaO₄ square, angles 76 to 104°]", "Na2": "5 O at 2.26 to 2.48 Å [NaO₅ square pyramid]", "Na3": "5 O (3 at 2.27, 1 at 2.29 and 1 at 2.34 Å) [distorted NaO₅ square pyramid]", "Rh": "6 O (2 at 1.90, 2 at 2.02 and 2 at 2.22 Å) [RhO₆ octahedron, uneven bonds]", "O1": "2 Rh at 2.22 Å and 4 Na (2 at 2.29 and 2 at 2.35 Å)", "O2 and O3": "1 Rh at 1.90 to 2.02 Å and 5 Na at 2.21 to 2.48 Å"}, "shortest_distances_of_other_pairs_Å": {"Na–Na": 2.89, "Na–Rh": 3.15}, "lowest_mixture_of_other_formulas": [{"formula": "Na3RhO4", "space_group": "C2/m", "share_of_atoms": 0.727, "formation_energy_eV_per_atom": -1.4, "structure_is_from": "our own calculations"}, {"formula": "Na2O", "space_group": "Fm-3m", "share_of_atoms": 0.273, "formation_energy_eV_per_atom": -1.356, "structure_is_from": "the Materials Project"}], "energy_above_that_mixture_meV_per_atom": 76}, "structure": {"cell": {"a": 10.434, "b": 4.446, "c": 6.306, "beta": 108.17}, "sites": [["Na", "2a", 0, 0, 0], ["Na", "4i", 0.3096, 0, 0.1804], ["Na", "4i", 0.3244, 0, 0.6452], ["Rh", "2c", 0, 0, 0.5], ["O", "2d", 0, 0.5, 0.5], ["O", "4i", 0.1322, 0, 0.3497], ["O", "4i", 0.1467, 0, 0.7987]], "relaxed_in": "r²SCAN", "before_relaxation": {"source": "a calculated one from the Alexandria database", "space_group": "C2/m", "cell": {"a": 10.609, "b": 4.545, "c": 6.406, "beta": 108.5}, "sites": [["Na", "2a", 0, 0, 0], ["Na", "4i", 0.3109, 0, 0.1838], ["Na", "4i", 0.3251, 0, 0.6431], ["Rh", "2c", 0, 0, 0.5], ["O", "2d", 0, 0.5, 0.5], ["O", "4i", 0.1333, 0, 0.3466], ["O", "4i", 0.1457, 0, 0.7952]]}}, "notes_on_the_results": {"notes": ["Through its 4 O, Na1 shares edges with 2 Na and 2 Rh, and corners with 12 Na (Na–O–Na 94 to 171°). Through its 5 O, Na2 shares edges with 6 Na and 2 Rh, and corners with 7 Na (Na–O–Na 91 to 180°) and 2 Rh. Through its 5 O, Na3 shares edges with 5 Na and 3 Rh, and corners with 9 Na (Na–O–Na 91 to 180°). Through its 6 O, Rh shares edges with 12 Na, and corners with 4 Na and 2 Rh (Rh–O–Rh 180°)."]}, "run_times": {"relaxation_and_ground_state": ["The learned potential PET-MAD, first guess at the structure, which DFT may not use (11 atoms): 18 s on 4 vCPUs (Intel Xeon).", "r²SCAN single point, 5 runs (11 atoms): from 12 s (135 k-points, light settings) to 25 s (180 k-points, spin-polarised, light settings) on 4 vCPUs (Intel Xeon), summing to 94 s.", "r²SCAN single point, 10 runs (spin-polarised): from 10 s (11 atoms, 196 k-points, light settings) to 48 s (22 atoms, 384 k-points) on 16 vCPUs (Intel Xeon), summing to 3.5 min.", "r²SCAN relaxation (11 atoms, 288 k-points, spin-polarised, 7 steps): 37 s on 16 vCPUs (Intel Xeon).", "r²SCAN single point with band energies (22 atoms, 384 k-points, bands at 241 k-points, spin-polarised): 67 s on 16 vCPUs (Intel Xeon).", "Together these used 91 vCPU-minutes."]}}